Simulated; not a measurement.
{"formula": "C2H6ClN5", "space_group": "P2_12_12_1", "property": "band gap", "method": {"name": "HSE06, without phonons or spin–orbit coupling, but for the values that name the coupling", "program": "dft", "known_error": "In our tests on crystals of molecules or rare-gas atoms, HSE06's gap was 2 to 4.6 eV narrower than our G₀W₀'s and 3.8 narrower than one measured band gap, though 0.3 above one edge of absorption."}, "notes": ["HSE06's band edges were sought on its k-mesh, at points where the ground state's bands lie at or near their edges, and where its own levels pointed to a narrower gap. So a place that symmetry doesn't fix is usually taken from those bands, and is only rough.", "Coordinates of k are in the reciprocal axes of the conventional cell."], "values": {"band_gap_eV": 5.75, "gap_type": "indirect, but nearly direct", "valence_top_at": "Γ", "conduction_bottom_at": "zone-boundary point k = (0.5, 0, 0)", "least_direct_gap_eV": 5.78, "least_direct_gap_at": "near k = (0.43, 0, 0)", "band_gap_with_spin_orbit_eV": 5.73}, "structure": {"cell": {"a": 5.485, "b": 6.773, "c": 15.882}, "sites": [["C", "4a", 0.0391, 0.1955, 0.1393], ["C", "4a", 0.1522, 0.9692, 0.3883], ["H", "4a", 0.1373, 0.458, 0.9822], ["H", "4a", 0.1687, 0.0742, 0.1382], ["H", "4a", 0.1252, 0.516, 0.7917], ["H", "4a", 0.1736, 0.3602, 0.7115], ["H", "4a", 0.1938, 0.1102, 0.4166], ["H", "4a", 0.1679, 0.4893, 0.5563], ["N", "4a", 0.0479, 0.3591, 0.0924], ["N", "4a", 0.1633, 0.7087, 0.3161], ["N", "4a", 0.2121, 0.1216, 0.8326], ["N", "4a", 0.2286, 0.3975, 0.0324], ["N", "4a", 0.2459, 0.5663, 0.2606], ["Cl", "4a", 0.0721, 0.1708, 0.6]], "relaxed_in": "r²SCAN+rVV10", "starting_structure": "a measured one from the Crystallography Open Database"}, "ground_state": {"method": "r²SCAN+rVV10", "program": "dft", "energy_above_hull_meV_per_atom": 335, "band_gap_eV": 4.64, "magnetic_order": "none"}, "notes_on_the_results": {"notes": ["The gap with spin–orbit coupling is HSE06's, less the 0.02 eV that the coupling takes from the gap in r²SCAN on this structure.", "The remaining notes are on the crystal's structure and ground state.", "Its volume ends 5% smaller than in the measured structure from which it began. The calculation leaves out thermal and zero-point expansion."]}, "run_times": {"this_property": ["HSE06 single point with band energies (56 atoms, 12 k-points, bands at 8 k-points): 55 s on 16 vCPUs (Intel Xeon).", "r²SCAN single point (56 atoms, 18 k-points): 20 s on 4 vCPUs (AMD EPYC).", "r²SCAN single point (56 atoms, 72 k-points): 24 s on 16 vCPUs (Intel Xeon).", "r²SCAN single point with band energies, 3 runs (56 atoms, 18 k-points): from 17 s (bands at 17 k-points) to 40 s (bands at 49 k-points) on 16 vCPUs (Intel Xeon), summing to 89 s.", "r²SCAN+SOC single point with band energies (56 atoms, 18 k-points, with a search for the band edges over many further k-points): 6.0 min on 16 vCPUs (Intel Xeon).", "Together these used 2.4 vCPU-hours.", "Of these, the runs added for a study of the band edges with spin–orbit coupling (methods run: r²SCAN, r²SCAN+SOC) used 2.1 vCPU-hours.", "A calculation may also rest on runs that weren't added for it."]}}